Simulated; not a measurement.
{"formula": "YNbGe", "space_group": "P4/nmm", "property": "a calculation that gave no result", "of": {"calculation": "magnetocrystalline anisotropy", "settings": {"functional": "r2SCAN", "self-consistent": false}}, "method": {"name": "magnetocrystalline anisotropy, for the crystal as relaxed in r²SCAN", "program": "dft"}, "notes": ["The remaining notes are on the crystal's structure and ground state.", "r²SCAN can give a metal moments that are too large, or that the real one lacks, and can choose the wrong order."], "structure": {"origin_choice": 2, "cell": {"a": 4.015, "c": 7.903}, "sites": [["Y", "2c", 0.25, 0.25, 0.353], ["Nb", "2a", 0.75, 0.25, 0], ["Ge", "2c", 0.25, 0.25, 0.758]], "relaxed_in": "r²SCAN", "starting_structure": "a calculated one from the Open Quantum Materials Database"}, "ground_state": {"method": "r²SCAN", "program": "dft", "energy_above_hull_meV_per_atom": 0, "magnetic_order": "ferromagnetic"}, "notes_on_the_results": {"notes": ["The anisotropy is not settled, since the spins' response to spin–orbit coupling could not be solved."]}, "run_times": {"this_calculation": ["r²SCAN single point with force-theorem magnetic anisotropy, stopped by an error (6 atoms, 405 k-points, spin-polarised): 17 s on 16 vCPUs (AMD EPYC)."]}}